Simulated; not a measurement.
{"material": "amorphous Ga₀.₇Ba₀.₃O₁.₃₅ on GaN", "family": "amorphous insulators on GaN and silicon carbide", "design": {"channel": "GaN", "host": "Ga", "guest": "Ba", "share": 0.3, "nitrogen": 0}, "what": "one periodic stack of amorphous Ga₀.₇Ba₀.₃O₁.₃₅ and GaN(0001), with two interfaces", "formula": "Ba15Ga156H18N120O78", "method": "Quenched from the melt with the learned potential PET-MAD, and partly relaxed in r²SCAN with the channel's inner planes held. The barriers use this stack's line-up, HSE06 edges for the channel, and dielectric-dependent PBE0 edges for the vibrating glass. The channel is two mirrored halves, whose backs are capped with hydrogen and face each other across a gap.", "check_against_measurements": {"summary": "Barriers for holes were compared with 18 photoemission values from three groups, mostly of simple oxides on GaN. A change of insulator within one group's values was 0.63 eV off, against 1.03 eV for predicting no change, but among the metal oxides alone it was hardly better than predicting no change. Barriers for electrons failed the same check (1.6 eV off, no better than no change), and oxynitrides, the interface's own dipole and the other properties are unchecked.", "properties": {"barrier for holes": {"bar": "missed, with an error in a change of 0.63 eV, where 0.5 was allowed and predicting no change gives 1.03", "least_change_taken_as_resolved": "0.65 eV"}}, "failed": {"barrier for electrons": "an error in a change of 1.63 eV, against a bar of 0.50 and 1.60 for predicting no change"}}, "known_limit": "Against 12 measured cases on GaN and SiC, ten of this method's conduction edges were within about 0.8 eV, as often high as low. MgO's was about 3 eV too low, and that of an oxide of Al and Ti 1.5 eV too high. So a change in the barrier for electrons between insulators was no better than predicting none.", "caveats": ["By our own rule, a cell is partly crystallised if its cations' strongest Bragg peak is over half a perfect crystal's. Glassy ones have 0.15 to 0.4 of it, and some lie between.", "The hybrid's gaps of these glasses can miss those of real films by about 2 eV either way. Silica's is 9.9 eV against a measured 8.9 (Afanas'ev and Stesmans, 2000), and MgO's barriers on GaN are 2.3 eV for holes and 0.1 for electrons, against a measured 1.2 and 2.8 (Supardan and colleagues, 2019)."], "against_photoemission": "This very pair wasn't compared. In the check's Ga₂O₃ on GaN, the insulator's conduction edge over the channel's valence edge is 0.38 eV below one group's measured value, and the barrier for holes is within 0.1 eV of one group's measured value. This design may miss by another amount.", "quench_ps": 14.1, "partly_crystallised": false, "strongest_bragg_peak_of_the_cations": 0.157, "barriers_ev": {"electrons": 0.731, "holes": 1.18}, "r2scan_gap_at_one_k_point_ev": 1.835, "largest_force_left_ev_angstrom": 0.184, "structure_from_learned_potential": {"lattice_angstrom": [[9.567, 5.524, 0.0], [-9.567, 5.524, 0.0], [0.0, 0.0, 49.33]], "sites_fractional": [["Ga", 0.0022, 0.5019, 0.568], ["Ga", 0.1647, 0.8355, 0.5686], ["Ga", 0.9977, 0.0025, 0.5677], ["Ga", 0.1644, 0.3323, 0.5701], ["Ga", 0.3319, 0.6666, 0.5673], ["Ga", 0.3369, 0.1699, 0.5729], ["Ga", 0.4992, 0.4978, 0.5693], ["Ga", 0.6666, 0.8294, 0.5672], ["Ga", 0.4953, 0.9963, 0.5678], ["Ga", 0.6669, 0.3354, 0.5669], ["Ga", 0.8318, 0.6662, 0.5701], ["Ga", 0.8258, 0.1661, 0.5679], ["N", 0.1662, 0.6682, 0.555], ["N", 0.3317, 0.0029, 0.5565], ["N", 0.1705, 0.1684, 0.5567], ["N", 0.3317, 0.4983, 0.5565], ["N", 0.4994, 0.8317, 0.5549], ["N", 0.4987, 0.3322, 0.5558], ["N", 0.6666, 0.6624, 0.5553], ["N", 0.8287, 0.001, 0.5551], ["N", 0.6615, 0.1658, 0.5554], ["N", 0.8353, 0.5023, 0.5557], ["N", 0.9957, 0.833, 0.5561], ["N", 0.9965, 0.332, 0.556], ["Ga", 0.1666, 0.6671, 0.5159], ["Ga", 0.333, 0.0013, 0.5168], ["Ga", 0.1685, 0.1674, 0.517], ["Ga", 0.3332, 0.4993, 0.5166], ["Ga", 0.5, 0.8332, 0.5157], ["Ga", 0.4987, 0.3325, 0.5165], ["Ga", 0.6668, 0.6655, 0.5161], ["Ga", 0.8327, 0.0001, 0.5158], ["Ga", 0.6661, 0.1664, 0.5158], ["Ga", 0.8339, 0.501, 0.5162], ["Ga", 0.999, 0.8328, 0.5165], ["Ga", 1.0, 0.3332, 0.5163], ["N", 0.0, 0.5, 0.5031], ["N", 0.1667, 0.8333, 0.5031], ["N", 0.0, 0.0, 0.5031], ["N", 0.1667, 0.3333, 0.5031], ["N", 0.3333, 0.6667, 0.5031], ["N", 0.3333, 0.1667, 0.5031], ["N", 0.5, 0.5, 0.5031], ["N", 0.6667, 0.8333, 0.5031], ["N", 0.5, 0.0, 0.5031], ["N", 0.6667, 0.3333, 0.5031], ["N", 0.8333, 0.6667, 0.5031], ["N", 0.8333, 0.1667, 0.5031], ["Ga", 0.0, 0.5, 0.4635], ["Ga", 0.1667, 0.8333, 0.4635], ["Ga", 0.0, 0.0, 0.4635], ["Ga", 0.1667, 0.3333, 0.4635], ["Ga", 0.3333, 0.6667, 0.4635], ["Ga", 0.3333, 0.1667, 0.4635], ["Ga", 0.5, 0.5, 0.4635], ["Ga", 0.6667, 0.8333, 0.4635], ["Ga", 0.5, 0.0, 0.4635], ["Ga", 0.6667, 0.3333, 0.4635], ["Ga", 0.8333, 0.6667, 0.4635], ["Ga", 0.8333, 0.1667, 0.4635], ["N", 0.1667, 0.6667, 0.4505], ["N", 0.3333, 1.0, 0.4505], ["N", 0.1667, 0.1667, 0.4505], ["N", 0.3333, 0.5, 0.4505], ["N", 0.5, 0.8333, 0.4505], ["N", 0.5, 0.3333, 0.4505], ["N", 0.6667, 0.6667, 0.4505], ["N", 0.8333, 1.0, 0.4505], ["N", 0.6667, 0.1667, 0.4505], ["N", 0.8333, 0.5, 0.4505], ["N", 0.0, 0.8333, 0.4505], ["N", 1.0, 0.3333, 0.4505], ["Ga", 0.1667, 0.6667, 0.4108], ["Ga", 0.3333, 1.0, 0.4108], ["Ga", 0.1667, 0.1667, 0.4108], ["Ga", 0.3333, 0.5, 0.4108], ["Ga", 0.5, 0.8333, 0.4108], ["Ga", 0.5, 0.3333, 0.4108], ["Ga", 0.6667, 0.6667, 0.4108], ["Ga", 0.8333, 1.0, 0.4108], ["Ga", 0.6667, 0.1667, 0.4108], ["Ga", 0.8333, 0.5, 0.4108], ["Ga", 0.0, 0.8333, 0.4108], ["Ga", 1.0, 0.3333, 0.4108], ["N", 0.0, 0.5, 0.3978], ["N", 0.1667, 0.8333, 0.3978], ["N", 0.0, 0.0, 0.3978], ["N", 0.1667, 0.3333, 0.3978], ["N", 0.3333, 0.6667, 0.3978], ["N", 0.3333, 0.1667, 0.3978], ["N", 0.5, 0.5, 0.3978], ["N", 0.6667, 0.8333, 0.3978], ["N", 0.5, 0.0, 0.3978], ["N", 0.6667, 0.3333, 0.3978], ["N", 0.8333, 0.6667, 0.3978], ["N", 0.8333, 0.1667, 0.3978], ["Ga", 0.0, 0.5, 0.3582], ["Ga", 0.1667, 0.8333, 0.3582], ["Ga", 0.0, 0.0, 0.3582], ["Ga", 0.1667, 0.3333, 0.3582], ["Ga", 0.3333, 0.6667, 0.3582], ["Ga", 0.3333, 0.1667, 0.3582], ["Ga", 0.5, 0.5, 0.3582], ["Ga", 0.6667, 0.8333, 0.3582], ["Ga", 0.5, 0.0, 0.3582], ["Ga", 0.6667, 0.3333, 0.3582], ["Ga", 0.8333, 0.6667, 0.3582], ["Ga", 0.8333, 0.1667, 0.3582], ["N", 0.1667, 0.6667, 0.3452], ["N", 0.3333, 1.0, 0.3452], ["N", 0.1667, 0.1667, 0.3452], ["N", 0.3333, 0.5, 0.3452], ["N", 0.5, 0.8333, 0.3452], ["N", 0.5, 0.3333, 0.3452], ["N", 0.6667, 0.6667, 0.3452], ["N", 0.8333, 1.0, 0.3452], ["N", 0.6667, 0.1667, 0.3452], ["N", 0.8333, 0.5, 0.3452], ["N", 0.0, 0.8333, 0.3452], ["N", 1.0, 0.3333, 0.3452], ["H", 0.3333, 1.0, 0.3245], ["H", 0.1667, 0.1667, 0.3245], ["H", 0.3333, 0.5, 0.3245], ["H", 0.5, 0.8333, 0.3245], ["H", 0.6667, 0.6667, 0.3245], ["H", 0.6667, 0.1667, 0.3245], ["H", 0.8333, 0.5, 0.3245], ["H", 0.0, 0.8333, 0.3245], ["H", 1.0, 0.3333, 0.3245], ["Ga", 0.0024, 0.4976, 0.9976], ["Ga", 0.1693, 0.8508, 0.0014], ["Ga", 0.0176, 0.0009, 0.001], ["Ga", 0.1641, 0.3352, 0.0019], ["Ga", 0.338, 0.6738, 0.0007], ["Ga", 0.3214, 0.1535, 0.0029], ["Ga", 0.4966, 0.4957, 0.0039], ["Ga", 0.6747, 0.8311, 0.9995], ["Ga", 0.5056, 0.9983, 0.9997], ["Ga", 0.6636, 0.324, 0.0013], ["Ga", 0.8254, 0.6544, 0.9983], ["Ga", 0.8367, 0.1675, 0.9972], ["N", 0.168, 0.6751, 0.0106], ["N", 0.3421, 0.9999, 0.0146], ["N", 0.1678, 0.1731, 0.0152], ["N", 0.3313, 0.5036, 0.0138], ["N", 0.5075, 0.8335, 0.0134], ["N", 0.493, 0.3244, 0.0139], ["N", 0.6673, 0.6623, 0.0136], ["N", 0.8446, 0.002, 0.0109], ["N", 0.6702, 0.1614, 0.0131], ["N", 0.834, 0.4945, 0.0122], ["N", 0.9905, 0.8221, 0.0129], ["N", 0.998, 0.3334, 0.0133], ["Ga", 0.1663, 0.6671, 0.0518], ["Ga", 0.3353, 0.9998, 0.0537], ["Ga", 0.1666, 0.1678, 0.054], ["Ga", 0.3327, 0.5006, 0.0532], ["Ga", 0.5013, 0.8336, 0.0526], ["Ga", 0.4995, 0.3319, 0.0533], ["Ga", 0.668, 0.6673, 0.0528], ["Ga", 0.8349, 0.0012, 0.0515], ["Ga", 0.6675, 0.1656, 0.0524], ["Ga", 0.8341, 0.4998, 0.0519], ["Ga", 0.9977, 0.831, 0.0528], ["Ga", 0.9986, 0.333, 0.0524], ["N", 0.0, 0.5, 0.0656], ["N", 0.1667, 0.8333, 0.0656], ["N", 0.0, 0.0, 0.0656], ["N", 0.1667, 0.3333, 0.0656], ["N", 0.3333, 0.6667, 0.0656], ["N", 0.3333, 0.1667, 0.0656], ["N", 0.5, 0.5, 0.0656], ["N", 0.6667, 0.8333, 0.0656], ["N", 0.5, 0.0, 0.0656], ["N", 0.6667, 0.3333, 0.0656], ["N", 0.8333, 0.6667, 0.0656], ["N", 0.8333, 0.1667, 0.0656], ["Ga", 0.0, 0.5, 0.1053], ["Ga", 0.1667, 0.8333, 0.1053], ["Ga", 0.0, 0.0, 0.1053], ["Ga", 0.1667, 0.3333, 0.1053], ["Ga", 0.3333, 0.6667, 0.1053], ["Ga", 0.3333, 0.1667, 0.1053], ["Ga", 0.5, 0.5, 0.1053], ["Ga", 0.6667, 0.8333, 0.1053], ["Ga", 0.5, 0.0, 0.1053], ["Ga", 0.6667, 0.3333, 0.1053], ["Ga", 0.8333, 0.6667, 0.1053], ["Ga", 0.8333, 0.1667, 0.1053], ["N", 0.1667, 0.6667, 0.1183], ["N", 0.3333, 1.0, 0.1183], ["N", 0.1667, 0.1667, 0.1183], ["N", 0.3333, 0.5, 0.1183], ["N", 0.5, 0.8333, 0.1183], ["N", 0.5, 0.3333, 0.1183], ["N", 0.6667, 0.6667, 0.1183], ["N", 0.8333, 1.0, 0.1183], ["N", 0.6667, 0.1667, 0.1183], ["N", 0.8333, 0.5, 0.1183], ["N", 0.0, 0.8333, 0.1183], ["N", 1.0, 0.3333, 0.1183], ["Ga", 0.1667, 0.6667, 0.1579], ["Ga", 0.3333, 1.0, 0.1579], ["Ga", 0.1667, 0.1667, 0.1579], ["Ga", 0.3333, 0.5, 0.1579], ["Ga", 0.5, 0.8333, 0.1579], ["Ga", 0.5, 0.3333, 0.1579], ["Ga", 0.6667, 0.6667, 0.1579], ["Ga", 0.8333, 1.0, 0.1579], ["Ga", 0.6667, 0.1667, 0.1579], ["Ga", 0.8333, 0.5, 0.1579], ["Ga", 0.0, 0.8333, 0.1579], ["Ga", 1.0, 0.3333, 0.1579], ["N", 0.0, 0.5, 0.1709], ["N", 0.1667, 0.8333, 0.1709], ["N", 0.0, 0.0, 0.1709], ["N", 0.1667, 0.3333, 0.1709], ["N", 0.3333, 0.6667, 0.1709], ["N", 0.3333, 0.1667, 0.1709], ["N", 0.5, 0.5, 0.1709], ["N", 0.6667, 0.8333, 0.1709], ["N", 0.5, 0.0, 0.1709], ["N", 0.6667, 0.3333, 0.1709], ["N", 0.8333, 0.6667, 0.1709], ["N", 0.8333, 0.1667, 0.1709], ["Ga", 0.0, 0.5, 0.2106], ["Ga", 0.1667, 0.8333, 0.2106], ["Ga", 0.0, 0.0, 0.2106], ["Ga", 0.1667, 0.3333, 0.2106], ["Ga", 0.3333, 0.6667, 0.2106], ["Ga", 0.3333, 0.1667, 0.2106], ["Ga", 0.5, 0.5, 0.2106], ["Ga", 0.6667, 0.8333, 0.2106], ["Ga", 0.5, 0.0, 0.2106], ["Ga", 0.6667, 0.3333, 0.2106], ["Ga", 0.8333, 0.6667, 0.2106], ["Ga", 0.8333, 0.1667, 0.2106], ["N", 0.1667, 0.6667, 0.2236], ["N", 0.3333, 1.0, 0.2236], ["N", 0.1667, 0.1667, 0.2236], ["N", 0.3333, 0.5, 0.2236], ["N", 0.5, 0.8333, 0.2236], ["N", 0.5, 0.3333, 0.2236], ["N", 0.6667, 0.6667, 0.2236], ["N", 0.8333, 1.0, 0.2236], ["N", 0.6667, 0.1667, 0.2236], ["N", 0.8333, 0.5, 0.2236], ["N", 0.0, 0.8333, 0.2236], ["N", 1.0, 0.3333, 0.2236], ["H", 0.3333, 1.0, 0.2442], ["H", 0.1667, 0.1667, 0.2442], ["H", 0.3333, 0.5, 0.2442], ["H", 0.5, 0.8333, 0.2442], ["H", 0.6667, 0.6667, 0.2442], ["H", 0.6667, 0.1667, 0.2442], ["H", 0.8333, 0.5, 0.2442], ["H", 0.0, 0.8333, 0.2442], ["H", 1.0, 0.3333, 0.2442], ["O", 0.0603, 0.0447, 0.7932], ["O", 0.6849, 0.3598, 0.8689], ["O", 0.8615, 0.4604, 0.6566], ["O", 0.0197, 0.2188, 0.9159], ["Ba", 0.01, 0.6631, 0.9274], ["O", 0.685, 0.3441, 0.605], ["O", 0.1307, 0.4675, 0.754], ["O", 0.1019, 0.9551, 0.9003], ["O", 0.7595, 0.181, 0.6903], ["O", 0.126, 0.4145, 0.8172], ["O", 0.7227, 0.6051, 0.8329], ["Ga", 0.8739, 0.6565, 0.8569], ["Ga", 0.4154, 0.7094, 0.7175], ["O", 0.5921, 0.8995, 0.9151], ["Ga", 0.0787, 0.3068, 0.7342], ["O", 0.3573, 0.3003, 0.6891], ["Ba", 0.8978, 0.1405, 0.8164], ["Ga", 0.7218, 0.3124, 0.6758], ["O", 0.667, 0.823, 0.8635], ["Ba", 0.2398, 0.1833, 0.9284], ["O", 0.9149, 0.2183, 0.7578], ["Ga", 0.7256, 0.4572, 0.7408], ["O", 0.9131, 0.7126, 0.6921], ["O", 0.9116, 0.5197, 0.7472], ["Ba", 0.8268, 0.8957, 0.9095], ["O", 0.4909, 0.6744, 0.6472], ["O", 0.9002, 0.2639, 0.8614], ["O", 0.0091, 0.5291, 0.6059], ["O", 0.9001, 0.3997, 0.9128], ["O", 0.8704, 0.9841, 0.7039], ["O", 0.4363, 0.3705, 0.7454], ["O", 0.1734, 0.3409, 0.9645], ["O", 0.9757, 0.0127, 0.6038], ["O", 0.808, 0.6364, 0.8922], ["O", 0.6768, 0.8309, 0.9626], ["O", 0.0314, 0.4948, 0.9609], ["O", 0.6411, 0.7871, 0.6036], ["Ga", 0.6341, 0.4701, 0.8884], ["Ga", 0.4498, 0.4507, 0.7118], ["Ga", 0.6325, 0.4647, 0.9514], ["O", 0.2522, 0.0672, 0.842], ["Ga", 0.6322, 0.8177, 0.6691], ["O", 0.6218, 0.6243, 0.7082], ["O", 0.6364, 0.2853, 0.7591], ["Ba", 0.5984, 0.3159, 0.8176], ["O", 0.9723, 0.5539, 0.8549], ["Ga", 0.8624, 0.39, 0.8761], ["O", 0.5071, 0.9776, 0.6048], ["Ga", 0.5943, 0.6563, 0.8456], ["Ga", 0.0953, 0.9915, 0.864], ["O", 0.1351, 0.3241, 0.6067], ["O", 0.802, 0.6237, 0.9606], ["O", 0.5232, 0.7438, 0.7496], ["O", 0.6169, 0.9524, 0.6472], ["Ga", 0.9988, 0.0189, 0.757], ["Ga", 0.2498, 0.1468, 0.71], ["Ga", 0.2399, 0.1302, 0.8081], ["Ba", 0.2699, 0.8363, 0.8471], ["Ba", 0.9089, 0.7386, 0.7922], ["Ba", 0.3817, 0.9511, 0.6775], ["Ga", 0.9724, 0.8878, 0.7055], ["O", 0.3658, 0.6745, 0.9624], ["O", 0.1703, 0.008, 0.9763], ["O", 0.8157, 0.1703, 0.6069], ["Ba", 0.0523, 0.5692, 0.6978], ["O", 0.3269, 0.4498, 0.9191], ["O", 0.5844, 0.2033, 0.6496], ["O", 0.5132, 0.5213, 0.8735], ["Ba", 0.2724, 0.4188, 0.652], ["O", 0.0474, 0.3175, 0.6988], ["O", 0.5587, 0.3763, 0.9193], ["O", 0.158, 0.8307, 0.6054], ["O", 0.0252, 0.8807, 0.7416], ["Ba", 0.3597, 0.516, 0.7749], ["Ga", 0.5015, 0.8083, 0.6205], ["Ga", 0.4474, 0.2145, 0.7543], ["O", 0.3691, 0.1127, 0.7863], ["O", 0.3325, 0.5241, 0.7102], ["Ga", 0.3596, 0.5333, 0.8873], ["O", 0.6296, 0.3102, 0.9654], ["Ga", 0.9465, 0.4004, 0.7669], ["O", 0.1999, 0.7155, 0.6561], ["O", 0.004, 0.8245, 0.8449], ["O", 0.5556, 0.853, 0.698], ["O", 0.6153, 0.4822, 0.6511], ["Ga", 0.0367, 0.5177, 0.8201], ["O", 0.3348, 0.3216, 0.8128], ["O", 0.5086, 0.9961, 0.866], ["O", 0.2193, 0.3789, 0.8686], ["O", 0.8142, 0.6449, 0.6089], ["O", 0.8386, 0.1865, 0.9604], ["O", 0.4849, 0.4815, 0.9665], ["Ga", 0.9825, 0.3284, 0.941], ["Ga", 0.0356, 0.2456, 0.8791], ["Ga", 0.6491, 0.1101, 0.6266], ["O", 0.362, 0.0866, 0.7271], ["Ga", 0.7308, 0.5943, 0.6811], ["O", 0.8748, 0.3889, 0.8018], ["Ba", 0.6798, 0.0409, 0.7364], ["O", 0.1371, 0.1743, 0.7374], ["O", 0.9964, 0.0836, 0.8616], ["Ga", 0.3357, 0.5003, 0.9531], ["Ga", 0.9769, 0.1657, 0.618], ["O", 0.5049, 0.4814, 0.6066], ["O", 0.7036, 0.5933, 0.7596], ["Ga", 0.6815, 0.7301, 0.7429], ["O", 0.4333, 0.6018, 0.8266], ["Ba", 0.6327, 0.1645, 0.9231], ["Ga", 0.5333, 0.8598, 0.8789], ["Ga", 0.5285, 0.8421, 0.9495], ["Ga", 0.528, 0.3288, 0.6249], ["O", 0.3596, 0.6934, 0.8812], ["Ba", 0.2286, 0.8473, 0.7592], ["O", 0.9947, 0.1458, 0.6536], ["O", 0.367, 0.1876, 0.6101], ["Ga", 0.2801, 0.4244, 0.8332], ["O", 0.2923, 0.7724, 0.7186], ["O", 0.7521, 0.7568, 0.6575], ["O", 0.6975, 0.4239, 0.7025], ["O", 0.3255, 0.6805, 0.6051], ["O", 0.1231, 0.6884, 0.8039], ["O", 0.4905, 0.9749, 0.9629], ["Ba", 0.0246, 0.8919, 0.6406], ["Ga", 0.9105, 0.149, 0.6846], ["Ga", 0.6386, 0.6398, 0.6268], ["Ga", 0.173, 0.6878, 0.6204], ["Ga", 0.8411, 0.4966, 0.6214], ["O", 0.8047, 0.9019, 0.7612], ["O", 0.1431, 0.9967, 0.6883]]}, "structure_after_r2scan": {"lattice_angstrom": [[9.567, 5.524, 0.0], [-9.567, 5.524, 0.0], [0.0, 0.0, 49.33]], "sites_fractional": [["Ga", 0.0016, 0.5006, 0.568], ["Ga", 0.1652, 0.8344, 0.569], ["Ga", 0.9978, 0.0024, 0.5676], ["Ga", 0.165, 0.3322, 0.5698], ["Ga", 0.3327, 0.6663, 0.5676], ["Ga", 0.3365, 0.1688, 0.5722], ["Ga", 0.4992, 0.4971, 0.5691], ["Ga", 0.6663, 0.8281, 0.5673], ["Ga", 0.4956, 0.995, 0.5681], ["Ga", 0.6663, 0.3342, 0.5669], ["Ga", 0.831, 0.6642, 0.5703], ["Ga", 0.8258, 0.1654, 0.5678], ["N", 0.1666, 0.6673, 0.5553], ["N", 0.3319, 0.0012, 0.5565], ["N", 0.1703, 0.1679, 0.5565], ["N", 0.3322, 0.4984, 0.5564], ["N", 0.4996, 0.8311, 0.5549], ["N", 0.4989, 0.3318, 0.5556], ["N", 0.6668, 0.6615, 0.5553], ["N", 0.8284, 1.0, 0.5551], ["N", 0.6611, 0.1646, 0.5554], ["N", 0.835, 0.5012, 0.5557], ["N", 0.996, 0.8321, 0.5565], ["N", 0.9965, 0.3313, 0.5558], ["Ga", 0.1668, 0.6671, 0.516], ["Ga", 0.3331, 0.0011, 0.5168], ["Ga", 0.1685, 0.1674, 0.5169], ["Ga", 0.3332, 0.4995, 0.5166], ["Ga", 0.5, 0.8332, 0.5158], ["Ga", 0.4989, 0.3326, 0.5164], ["Ga", 0.6669, 0.6654, 0.5162], ["Ga", 0.8326, 0.0, 0.5159], ["Ga", 0.6659, 0.1662, 0.5159], ["Ga", 0.8338, 0.501, 0.5162], ["Ga", 0.999, 0.8327, 0.5167], ["Ga", 1.0, 0.3332, 0.5163], ["N", 0.0, 0.5, 0.5031], ["N", 0.1667, 0.8333, 0.5031], ["N", 0.0, 0.0, 0.5031], ["N", 0.1667, 0.3333, 0.5031], ["N", 0.3333, 0.6667, 0.5031], ["N", 0.3333, 0.1667, 0.5031], ["N", 0.5, 0.5, 0.5031], ["N", 0.6667, 0.8333, 0.5031], ["N", 0.5, 0.0, 0.5031], ["N", 0.6667, 0.3333, 0.5031], ["N", 0.8333, 0.6667, 0.5031], ["N", 0.8333, 0.1667, 0.5031], ["Ga", 0.0, 0.5, 0.4635], ["Ga", 0.1667, 0.8333, 0.4635], ["Ga", 0.0, 0.0, 0.4635], ["Ga", 0.1667, 0.3333, 0.4635], ["Ga", 0.3333, 0.6667, 0.4635], ["Ga", 0.3333, 0.1667, 0.4635], ["Ga", 0.5, 0.5, 0.4635], ["Ga", 0.6667, 0.8333, 0.4635], ["Ga", 0.5, 0.0, 0.4635], ["Ga", 0.6667, 0.3333, 0.4635], ["Ga", 0.8333, 0.6667, 0.4635], ["Ga", 0.8333, 0.1667, 0.4635], ["N", 0.1667, 0.6667, 0.4505], ["N", 0.3333, 1.0, 0.4505], ["N", 0.1667, 0.1667, 0.4505], ["N", 0.3333, 0.5, 0.4505], ["N", 0.5, 0.8333, 0.4505], ["N", 0.5, 0.3333, 0.4505], ["N", 0.6667, 0.6667, 0.4505], ["N", 0.8333, 1.0, 0.4505], ["N", 0.6667, 0.1667, 0.4505], ["N", 0.8333, 0.5, 0.4505], ["N", 0.0, 0.8333, 0.4505], ["N", 1.0, 0.3333, 0.4505], ["Ga", 0.1667, 0.6667, 0.4108], ["Ga", 0.3333, 1.0, 0.4108], ["Ga", 0.1667, 0.1667, 0.4108], ["Ga", 0.3333, 0.5, 0.4108], ["Ga", 0.5, 0.8333, 0.4108], ["Ga", 0.5, 0.3333, 0.4108], ["Ga", 0.6667, 0.6667, 0.4108], ["Ga", 0.8333, 1.0, 0.4108], ["Ga", 0.6667, 0.1667, 0.4108], ["Ga", 0.8333, 0.5, 0.4108], ["Ga", 0.0, 0.8333, 0.4108], ["Ga", 1.0, 0.3333, 0.4108], ["N", 0.0, 0.5, 0.3978], ["N", 0.1667, 0.8333, 0.3978], ["N", 0.0, 0.0, 0.3978], ["N", 0.1667, 0.3333, 0.3978], ["N", 0.3333, 0.6667, 0.3978], ["N", 0.3333, 0.1667, 0.3978], ["N", 0.5, 0.5, 0.3978], ["N", 0.6667, 0.8333, 0.3978], ["N", 0.5, 0.0, 0.3978], ["N", 0.6667, 0.3333, 0.3978], ["N", 0.8333, 0.6667, 0.3978], ["N", 0.8333, 0.1667, 0.3978], ["Ga", 0.0, 0.5, 0.3582], ["Ga", 0.1667, 0.8333, 0.3582], ["Ga", 0.0, 0.0, 0.3582], ["Ga", 0.1667, 0.3333, 0.3582], ["Ga", 0.3333, 0.6667, 0.3582], ["Ga", 0.3333, 0.1667, 0.3582], ["Ga", 0.5, 0.5, 0.3582], ["Ga", 0.6667, 0.8333, 0.3582], ["Ga", 0.5, 0.0, 0.3582], ["Ga", 0.6667, 0.3333, 0.3582], ["Ga", 0.8333, 0.6667, 0.3582], ["Ga", 0.8333, 0.1667, 0.3582], ["N", 0.1667, 0.6667, 0.3452], ["N", 0.3333, 1.0, 0.3452], ["N", 0.1667, 0.1667, 0.3452], ["N", 0.3333, 0.5, 0.3452], ["N", 0.5, 0.8333, 0.3452], ["N", 0.5, 0.3333, 0.3452], ["N", 0.6667, 0.6667, 0.3452], ["N", 0.8333, 1.0, 0.3452], ["N", 0.6667, 0.1667, 0.3452], ["N", 0.8333, 0.5, 0.3452], ["N", 0.0, 0.8333, 0.3452], ["N", 1.0, 0.3333, 0.3452], ["H", 0.3333, 1.0, 0.3245], ["H", 0.1667, 0.1667, 0.3245], ["H", 0.3333, 0.5, 0.3245], ["H", 0.5, 0.8333, 0.3245], ["H", 0.6667, 0.6667, 0.3245], ["H", 0.6667, 0.1667, 0.3245], ["H", 0.8333, 0.5, 0.3245], ["H", 0.0, 0.8333, 0.3245], ["H", 1.0, 0.3333, 0.3245], ["Ga", 0.0032, 0.4998, 0.9976], ["Ga", 0.1696, 0.8522, 0.0013], ["Ga", 0.0177, 0.003, 0.0006], ["Ga", 0.1641, 0.3369, 0.0017], ["Ga", 0.3389, 0.6771, 0.0002], ["Ga", 0.3217, 0.1556, 0.0024], ["Ga", 0.4967, 0.498, 0.0036], ["Ga", 0.6739, 0.8338, 0.9981], ["Ga", 0.5053, 0.0004, 0.9993], ["Ga", 0.665, 0.3275, 0.0017], ["Ga", 0.8265, 0.6574, 0.9983], ["Ga", 0.8377, 0.1701, 0.9974], ["N", 0.169, 0.6772, 0.0106], ["N", 0.3419, 0.0019, 0.0144], ["N", 0.168, 0.1747, 0.015], ["N", 0.3316, 0.5061, 0.0136], ["N", 0.5081, 0.8362, 0.013], ["N", 0.4932, 0.3267, 0.0137], ["N", 0.6676, 0.6658, 0.0131], ["N", 0.8442, 0.003, 0.0105], ["N", 0.6703, 0.1634, 0.013], ["N", 0.8355, 0.4978, 0.0124], ["N", 0.992, 0.8251, 0.0129], ["N", 0.9988, 0.3356, 0.0134], ["Ga", 0.1665, 0.6675, 0.0517], ["Ga", 0.3354, 0.0002, 0.0536], ["Ga", 0.1666, 0.168, 0.0539], ["Ga", 0.3326, 0.5009, 0.053], ["Ga", 0.5016, 0.834, 0.0523], ["Ga", 0.4991, 0.332, 0.0531], ["Ga", 0.668, 0.668, 0.0525], ["Ga", 0.8348, 0.0011, 0.0513], ["Ga", 0.6674, 0.1656, 0.0523], ["Ga", 0.8345, 0.5003, 0.052], ["Ga", 0.9978, 0.8314, 0.0528], ["Ga", 0.9987, 0.3333, 0.0524], ["N", 0.0, 0.5, 0.0656], ["N", 0.1667, 0.8333, 0.0656], ["N", 0.0, 0.0, 0.0656], ["N", 0.1667, 0.3333, 0.0656], ["N", 0.3333, 0.6667, 0.0656], ["N", 0.3333, 0.1667, 0.0656], ["N", 0.5, 0.5, 0.0656], ["N", 0.6667, 0.8333, 0.0656], ["N", 0.5, 0.0, 0.0656], ["N", 0.6667, 0.3333, 0.0656], ["N", 0.8333, 0.6667, 0.0656], ["N", 0.8333, 0.1667, 0.0656], ["Ga", 0.0, 0.5, 0.1053], ["Ga", 0.1667, 0.8333, 0.1053], ["Ga", 0.0, 0.0, 0.1053], ["Ga", 0.1667, 0.3333, 0.1053], ["Ga", 0.3333, 0.6667, 0.1053], ["Ga", 0.3333, 0.1667, 0.1053], ["Ga", 0.5, 0.5, 0.1053], ["Ga", 0.6667, 0.8333, 0.1053], ["Ga", 0.5, 0.0, 0.1053], ["Ga", 0.6667, 0.3333, 0.1053], ["Ga", 0.8333, 0.6667, 0.1053], ["Ga", 0.8333, 0.1667, 0.1053], ["N", 0.1667, 0.6667, 0.1183], ["N", 0.3333, 1.0, 0.1183], ["N", 0.1667, 0.1667, 0.1183], ["N", 0.3333, 0.5, 0.1183], ["N", 0.5, 0.8333, 0.1183], ["N", 0.5, 0.3333, 0.1183], ["N", 0.6667, 0.6667, 0.1183], ["N", 0.8333, 1.0, 0.1183], ["N", 0.6667, 0.1667, 0.1183], ["N", 0.8333, 0.5, 0.1183], ["N", 0.0, 0.8333, 0.1183], ["N", 1.0, 0.3333, 0.1183], ["Ga", 0.1667, 0.6667, 0.1579], ["Ga", 0.3333, 1.0, 0.1579], ["Ga", 0.1667, 0.1667, 0.1579], ["Ga", 0.3333, 0.5, 0.1579], ["Ga", 0.5, 0.8333, 0.1579], ["Ga", 0.5, 0.3333, 0.1579], ["Ga", 0.6667, 0.6667, 0.1579], ["Ga", 0.8333, 1.0, 0.1579], ["Ga", 0.6667, 0.1667, 0.1579], ["Ga", 0.8333, 0.5, 0.1579], ["Ga", 0.0, 0.8333, 0.1579], ["Ga", 1.0, 0.3333, 0.1579], ["N", 0.0, 0.5, 0.1709], ["N", 0.1667, 0.8333, 0.1709], ["N", 0.0, 0.0, 0.1709], ["N", 0.1667, 0.3333, 0.1709], ["N", 0.3333, 0.6667, 0.1709], ["N", 0.3333, 0.1667, 0.1709], ["N", 0.5, 0.5, 0.1709], ["N", 0.6667, 0.8333, 0.1709], ["N", 0.5, 0.0, 0.1709], ["N", 0.6667, 0.3333, 0.1709], ["N", 0.8333, 0.6667, 0.1709], ["N", 0.8333, 0.1667, 0.1709], ["Ga", 0.0, 0.5, 0.2106], ["Ga", 0.1667, 0.8333, 0.2106], ["Ga", 0.0, 0.0, 0.2106], ["Ga", 0.1667, 0.3333, 0.2106], ["Ga", 0.3333, 0.6667, 0.2106], ["Ga", 0.3333, 0.1667, 0.2106], ["Ga", 0.5, 0.5, 0.2106], ["Ga", 0.6667, 0.8333, 0.2106], ["Ga", 0.5, 0.0, 0.2106], ["Ga", 0.6667, 0.3333, 0.2106], ["Ga", 0.8333, 0.6667, 0.2106], ["Ga", 0.8333, 0.1667, 0.2106], ["N", 0.1667, 0.6667, 0.2236], ["N", 0.3333, 1.0, 0.2236], ["N", 0.1667, 0.1667, 0.2236], ["N", 0.3333, 0.5, 0.2236], ["N", 0.5, 0.8333, 0.2236], ["N", 0.5, 0.3333, 0.2236], ["N", 0.6667, 0.6667, 0.2236], ["N", 0.8333, 1.0, 0.2236], ["N", 0.6667, 0.1667, 0.2236], ["N", 0.8333, 0.5, 0.2236], ["N", 0.0, 0.8333, 0.2236], ["N", 1.0, 0.3333, 0.2236], ["H", 0.3333, 1.0, 0.2442], ["H", 0.1667, 0.1667, 0.2442], ["H", 0.3333, 0.5, 0.2442], ["H", 0.5, 0.8333, 0.2442], ["H", 0.6667, 0.6667, 0.2442], ["H", 0.6667, 0.1667, 0.2442], ["H", 0.8333, 0.5, 0.2442], ["H", 0.0, 0.8333, 0.2442], ["H", 1.0, 0.3333, 0.2442], ["O", 0.0464, 0.0248, 0.7934], ["O", 0.6798, 0.3472, 0.872], ["O", 0.8555, 0.449, 0.6564], ["O", 0.0206, 0.2152, 0.9163], ["Ba", 0.0111, 0.6662, 0.9271], ["O", 0.6825, 0.3418, 0.6048], ["O", 0.1117, 0.4507, 0.755], ["O", 0.1043, 0.9527, 0.9009], ["O", 0.7449, 0.1718, 0.6907], ["O", 0.1142, 0.3991, 0.8179], ["O", 0.7204, 0.5976, 0.8336], ["Ga", 0.8716, 0.6521, 0.8569], ["Ga", 0.4044, 0.7027, 0.7165], ["O", 0.5862, 0.9106, 0.9122], ["Ga", 0.0562, 0.2887, 0.7354], ["O", 0.342, 0.2916, 0.6886], ["Ba", 0.888, 0.1251, 0.817], ["Ga", 0.7113, 0.3051, 0.6757], ["O", 0.6673, 0.8174, 0.8623], ["Ba", 0.2435, 0.1864, 0.9275], ["O", 0.8928, 0.2031, 0.7587], ["Ga", 0.7094, 0.4437, 0.7407], ["O", 0.9027, 0.6987, 0.6921], ["O", 0.8947, 0.5096, 0.7492], ["Ba", 0.8261, 0.8978, 0.9078], ["O", 0.4963, 0.6781, 0.6482], ["O", 0.8908, 0.2504, 0.8629], ["O", 0.0069, 0.5265, 0.6058], ["O", 0.9109, 0.4039, 0.9131], ["O", 0.8364, 0.9549, 0.6971], ["O", 0.416, 0.3567, 0.7448], ["O", 0.1725, 0.3448, 0.9642], ["O", 0.9779, 0.0162, 0.6037], ["O", 0.8071, 0.6326, 0.8924], ["O", 0.6741, 0.8375, 0.961], ["O", 0.0329, 0.4983, 0.9611], ["O", 0.6404, 0.7837, 0.6035], ["Ga", 0.6325, 0.4679, 0.8888], ["Ga", 0.4351, 0.4414, 0.7113], ["Ga", 0.6331, 0.4713, 0.9515], ["O", 0.2557, 0.0589, 0.8417], ["Ga", 0.6485, 0.8276, 0.6711], ["O", 0.6085, 0.6158, 0.7073], ["O", 0.6201, 0.2698, 0.7582], ["Ba", 0.5691, 0.2461, 0.8237], ["O", 0.9651, 0.544, 0.8548], ["Ga", 0.8624, 0.3848, 0.8769], ["O", 0.5099, 0.9754, 0.6051], ["Ga", 0.59, 0.647, 0.845], ["Ga", 0.1001, 0.9861, 0.8644], ["O", 0.1371, 0.3263, 0.6064], ["O", 0.8031, 0.6299, 0.9605], ["O", 0.5081, 0.7335, 0.749], ["O", 0.6287, 0.9553, 0.6473], ["Ga", 0.9837, 0.9998, 0.7575], ["Ga", 0.2343, 0.1376, 0.7094], ["Ga", 0.2269, 0.1149, 0.8077], ["Ba", 0.2588, 0.8155, 0.8436], ["Ba", 0.8887, 0.7045, 0.7907], ["Ba", 0.3737, 0.942, 0.6766], ["Ga", 0.9551, 0.8742, 0.7041], ["O", 0.367, 0.6807, 0.9618], ["O", 0.1706, 0.0116, 0.9756], ["O", 0.8163, 0.1717, 0.6065], ["Ba", 0.0423, 0.5582, 0.698], ["O", 0.321, 0.4574, 0.9187], ["O", 0.5776, 0.1968, 0.6492], ["O", 0.5111, 0.5187, 0.874], ["Ba", 0.2669, 0.4271, 0.6524], ["O", 0.0286, 0.3033, 0.7001], ["O", 0.5548, 0.3787, 0.92], ["O", 0.1596, 0.8271, 0.6059], ["O", 0.0054, 0.8637, 0.7403], ["Ba", 0.3461, 0.5045, 0.7745], ["Ga", 0.5061, 0.8082, 0.6215], ["Ga", 0.4319, 0.2039, 0.7543], ["O", 0.3545, 0.0958, 0.7859], ["O", 0.3197, 0.5172, 0.7095], ["Ga", 0.3587, 0.5371, 0.8864], ["O", 0.6354, 0.3197, 0.9657], ["Ga", 0.9273, 0.3853, 0.7677], ["O", 0.1959, 0.6993, 0.6564], ["O", 0.0068, 0.8186, 0.8456], ["O", 0.5422, 0.8476, 0.6972], ["O", 0.6082, 0.4739, 0.6511], ["Ga", 0.0218, 0.4984, 0.8202], ["O", 0.318, 0.3051, 0.8123], ["O", 0.5176, 0.9868, 0.8532], ["O", 0.2162, 0.3787, 0.8689], ["O", 0.8132, 0.641, 0.6089], ["O", 0.843, 0.1916, 0.9606], ["O", 0.4834, 0.4852, 0.9662], ["Ga", 0.9923, 0.3316, 0.9415], ["Ga", 0.0351, 0.2415, 0.8794], ["Ga", 0.6509, 0.1089, 0.6268], ["O", 0.3447, 0.0761, 0.7269], ["Ga", 0.7202, 0.5849, 0.681], ["O", 0.8572, 0.3682, 0.8031], ["Ba", 0.6582, 0.0329, 0.7365], ["O", 0.1129, 0.1548, 0.737], ["O", 0.0036, 0.0815, 0.8618], ["Ga", 0.3353, 0.5054, 0.9529], ["Ga", 0.9782, 0.1691, 0.6178], ["O", 0.5038, 0.4792, 0.6063], ["O", 0.6858, 0.5813, 0.7584], ["Ga", 0.6659, 0.7196, 0.742], ["O", 0.4263, 0.5895, 0.8265], ["Ba", 0.646, 0.1791, 0.9255], ["Ga", 0.5362, 0.8655, 0.8749], ["Ga", 0.5268, 0.8491, 0.9472], ["Ga", 0.524, 0.3246, 0.6245], ["O", 0.3622, 0.699, 0.8793], ["Ba", 0.2114, 0.8371, 0.7576], ["O", 0.9935, 0.1562, 0.6535], ["O", 0.3659, 0.1836, 0.6092], ["Ga", 0.2717, 0.4123, 0.833], ["O", 0.2808, 0.7655, 0.7182], ["O", 0.7508, 0.7479, 0.657], ["O", 0.6857, 0.4142, 0.7025], ["O", 0.3283, 0.6806, 0.6054], ["O", 0.1073, 0.6675, 0.8031], ["O", 0.49, 0.9803, 0.9623], ["Ba", 0.0171, 0.886, 0.6396], ["Ga", 0.8953, 0.141, 0.6837], ["Ga", 0.6328, 0.6357, 0.6274], ["Ga", 0.1723, 0.6818, 0.6206], ["Ga", 0.8385, 0.4922, 0.6216], ["O", 0.7896, 0.893, 0.7589], ["O", 0.1261, 0.9879, 0.6877]]}, "definitions": "The barrier for holes is the channel's valence edge less the insulator's, and that for electrons is the insulator's conduction edge less the channel's. By our own rule, the glass's valence edge passes over one filled level for every 20 anions, which in oxides usually puts it 0.2 to 0.7 eV under the highest, and with nitrogen can put it further. Its conduction edge passes over up to as many empty levels that are spread over fewer than ten atoms.", "run_times": ["r²SCAN and HSE06 on the channel's crystal (4 atoms): 11 s on 16 vCPUs (Intel Xeon).", "melt, quench and vibrations of the glass with PET-MAD, 6 runs (113 atoms): 2,467 to 2,678 s each on 4 vCPUs (AMD EPYC).", "r²SCAN relaxation of the glass in the DFT code, 6 runs (113 atoms): 236 to 598 s each on 16 vCPUs (AMD EPYC, Intel Xeon).", "levels of the glass in the DFT code, once with HSE06 and twice with dielectric-dependent PBE0, 6 runs (113 atoms): 511 to 1,018 s each on 16 vCPUs (AMD EPYC, Intel Xeon).", "melt and quench of the insulator on the channel with PET-MAD, 10 runs (297 atoms): 653 to 1,509 s each on 16 vCPUs (AMD EPYC).", "r²SCAN relaxation of the stack in the DFT code, 10 runs (387 atoms): 439 to 1,197 s each on 16 vCPUs (Intel Xeon)."]}